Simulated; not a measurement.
{"formula": "BiNi2InO6", "space_group": "R3", "property": "piezoelectric response", "method": {"name": "r²SCAN+U (U = 2.4 eV on Ni), from the Berry phases and stresses of strained cells, the Born charges and the vibrations at Γ, at 0 K, with those charges from Berry phases, and with the electronic permittivity in HSE06, in its magnetic order", "program": "dft", "known_error": "In our tests of r²SCAN on three crystals like wurtzite, d₃₃ was 2 to 20% from the measured one, and a soft crystal's coefficients, or those whose electrons' and atoms' parts largely cancel, can be much further off; none of those tests was on a magnet."}, "notes": ["Perturbation theory here doesn't take r²SCAN with spin, so the electronic permittivity, on which k² and g rest in part, is HSE06's. In our tests HSE06's electronic permittivity was 5% below the measured one in MnO, and 7 to 25% below PBEsol+U's in four oxides.", "The coefficients are the independent ones of one domain, in Voigt's notation, with x along a and y in the plane of a and b. e is for a held strain, and d for a free crystal. Both change sign in the inverted crystal.", "The values leave out spin–orbit coupling.", "The remaining notes are on the crystal's structure and ground state.", "In our tests on oxides of divalent Mn or Ni, the gap in r²SCAN with a U was mostly too narrow, by up to 1.8 eV.", "r²SCAN+U can choose the wrong magnetic order, or give one to a crystal that really has none."], "structure": {"cell": {"a": 5.318, "c": 14.183}, "sites": [["Bi", "3a", 0, 0, 0], ["Ni", "3a", 0, 0, 0.2054], ["Ni", "3a", 0, 0, 0.7039], ["In", "3a", 0, 0, 0.494], ["O", "9b", 0.0382, 0.3579, 0.2731], ["O", "9b", 0.0477, 0.688, 0.7716]], "relaxed_in": "r²SCAN+U (U = 2.4 eV on Ni)", "starting_structure": "a calculated one from the Alexandria database"}, "values": {"largest_longitudinal_e_C_per_m2": 0.99, "largest_longitudinal_d_pC_per_N": 5.4, "largest_shear_d_pC_per_N": 6.2, "size_of_hydrostatic_d_pC_per_N": 3.7, "largest_longitudinal_g_mV_m_per_N": 43.3, "largest_thickness_coupling_k2_percent": 3.6, "largest_shear_thickness_coupling_k2_percent": 2.4, "largest_clamped_film_e31f_C_per_m2": 0.6, "largest_harvesting_figure_GPa": 3.4, "e_C_per_m2": {"e11": -0.14, "e14": -0.01, "e15": -0.21, "e22": -0.19, "e31": 0.24, "e33": 0.99}, "d_pC_per_N": {"d11": -0.9, "d14": -0.1, "d15": -2.6, "d22": -1.3, "d31": -0.9, "d33": 5.4}, "elastic_constants_GPa": {"C11": 283, "C12": 136, "C13": 113, "C33": 219, "C44": 79.6, "C14": -1.0, "C15": -0.4}}, "ground_state": {"method": "r²SCAN+U", "program": "dft", "energy_above_hull_meV_per_atom": 0, "magnetic_order": "ferrimagnetic"}, "notes_on_the_results": {"notes": ["The longitudinal e is largest in size along c, at +0.99 C/m². Of that, −0.16 comes from the electrons with the atoms held, and +1.15 from the atoms' shifts, to which the vibration at 182 cm⁻¹ (47% Ni, 26% In, 15% O and 12% Bi, by kinetic energy) gives +0.96.", "A plate's most nearly longitudinal thickness vibration has a coupling k² of up to 3.6%, with the plate's normal along c. Along it, the static permittivity with the cell held is 13.5, and the stiffness against stretching is 219 GPa. A shear thickness vibration's k² is up to 2.4%, with the normal along (x, y, z) = (−0.09, 0.54, 0.84). Its motion is along (x, y, z) = (−0.19, 0.76, −0.63), with an e of 0.43 C/m² in size and a stiffness at zero field of 69.1 GPa. The static permittivity along that normal is 12.8.", "In a film that its substrate holds in the plane, the transverse coefficient e₃₁,f, which is the charge on its faces for a stretch in the plane, is up to 0.60 C/m² in size, with the film's normal along (x, y, z) = (−0.48, 0.67, 0.57). With that normal, e₃₁,f is +0.60 C/m² for a stretch along (x, y, z) = (0.54, −0.30, 0.79), against +0.15 for one across that. Of the +0.60, +0.01 comes from the electrons with the atoms held, and +0.59 from the atoms' shifts, to which the vibration at 182 cm⁻¹ (47% Ni, 26% In, 15% O and 12% Bi, by kinetic energy) gives +0.32. The harvesting figure e₃₁,f²/ε is up to 3.4 GPa, with the normal along (x, y, z) = (−0.46, 0.69, 0.55), where the film's relative permittivity is 11.8.", "In size, the largest longitudinal d is 5.4 pC/N, along c. The largest voltage coefficient g of a plate with electrodes on its faces, which is d over the free crystal's permittivity, both along its normal, is 43.3 mV m/N, along c. The largest shear coefficient of any cut is 6.2 pC/N in size, with the field along (x, y, z) = (−0.40, −0.40, 0.82), and the shear in a plane that contains the field. The hydrostatic coefficient, which is the polarisation that an equal pressure on all sides gives, is 3.7 pC/N in size. For a field along the polar axis, in whichever sense gives the larger result, the least of the three principal strain coefficients is −0.9 pC/N.", "For comparison, the crystal was relaxed again and calculated wholly in PBEsol, with a U of 6.2 eV on Ni. Its volume there is 0.1% larger. Its gap on the k-mesh is then 0.60 eV. That gives a largest longitudinal e of 0.95 C/m² and d of 5.4 pC/N. That relaxation, and any run in PBEsol with phonons or Berry phases, count in this record's times, but not in its values.", "The remaining notes are on the crystal's structure and ground state.", "Its opposed Ni moments are equal, as in an antiferromagnet, and it counts as ferrimagnetic only because no symmetry relates their sites."]}, "run_times": {"this_property": ["r²SCAN+U finite-difference Γ-point phonons with their ground state (10 atoms, 6×6×6 k-mesh, spin-polarised): 4.2 min on 16 vCPUs (Intel Xeon).", "r²SCAN+U single point with Berry-phase polarisation (10 atoms, 7×7×7 k-mesh, spin-polarised): 42 s on 4 vCPUs (Intel Xeon).", "r²SCAN+U single point with Berry-phase polarisation, 25 runs (10 atoms, spin-polarised): from 29 s (7×7×7 k-mesh) to 92 s (9×9×9 k-mesh) on 16 vCPUs (Intel Xeon), summing to 20 min.", "HSE06 single point (10 atoms, 4×4×4 k-mesh, spin-polarised): 39 s on 16 vCPUs (Intel Xeon).", "HSE06 DFPT permittivity and Born charges with their ground state (10 atoms, 4×4×4 k-mesh, further k-points of its own for the field's response, spin-polarised): 26 min on 16 vCPUs (Intel Xeon).", "PBEsol+U single point, 3 runs (10 atoms, spin-polarised): from 10 s (98 k-points) to 29 s (400 k-points) on 4 vCPUs (AMD EPYC), summing to 61 s.", "PBEsol+U relaxation (10 atoms, 196 k-points, spin-polarised, 4 steps): 11 s on 16 vCPUs (AMD EPYC).", "PBEsol+U single point with band energies (10 atoms, 7×7×7 k-mesh, bands at 173 k-points, spin-polarised): 18 s on 16 vCPUs (AMD EPYC).", "PBEsol+U single point with band energies (10 atoms, 7×7×7 k-mesh, bands at 25 k-points, spin-polarised): 22 s on 4 vCPUs (AMD EPYC).", "PBEsol+U DFPT Γ-point phonons, permittivity and Born charges with their ground state (10 atoms, 7×7×7 k-mesh, further k-points of its own for the field's response, spin-polarised): 2.9 min on 16 vCPUs (Intel Xeon).", "PBEsol+U single point with Berry-phase polarisation, 5 runs (10 atoms, 9×9×9 k-mesh, spin-polarised): 23 to 52 s each on 16 vCPUs (Intel Xeon), summing to 3.6 min.", "Together these used 15 vCPU-hours."]}}